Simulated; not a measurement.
{"formula": "CaTi2O4", "space_group": "Cmcm", "property": "quasiparticle band gap", "method": {"name": "G₀W₀ from HSE06, without phonons or spin–orbit coupling, but for the values that name the coupling", "program": "VASP 6.6.1", "known_error": "In our tests on 15 magnetic insulators of 3d metals, G₀W₀ from HSE06 was within 0.45 eV of the measured gap, mostly an optical one, in five of divalent manganese, and 0.8 to 1.8 eV too wide in the others, but in one more, which r²SCAN leaves nearly without a gap, it was 1.1 eV too narrow."}, "notes": ["The d orbitals of Ti are filled as in the ground state, but neither HSE06 nor G₀W₀ has a U.", "Whether the gap is direct is judged in the zone of the magnetic cell, which is twice as large as the crystal's primitive cell and folds its bands.", "Excitations within a partly filled d shell can absorb light far below this gap.", "VASP gives the quasiparticle levels, in the ground state's magnetic order, and our own scripts extrapolate them in k-points and basis and interpolate them between k-points.", "The remaining notes are on the crystal's structure and ground state.", "r²SCAN+U can choose the wrong magnetic order, or give one to a crystal that really has none.", "A U can give moments to a compound with one d electron that really has none, as it does the metal SrVO₃, and VO₂, whose ions really pair."], "caution": "Some of these results are doubtful; see the notes after them.", "structure": {"cell": {"a": 3.094, "b": 10.025, "c": 9.986}, "sites": [["Ca", "4c", 0, 0.1142, 0.25], ["Ti", "8f", 0, 0.368, 0.0678], ["O", "4a", 0, 0, 0], ["O", "4c", 0, 0.4408, 0.25], ["O", "8f", 0, 0.2722, 0.6072]], "relaxed_in": "r²SCAN+U (U = 1.4 eV on Ti)", "starting_structure": "a measured one from the Crystallography Open Database"}, "values": {"band_gap_eV": 2.5, "gap_type": "direct, or nearly so", "least_direct_gap_eV": 2.5, "numerical_error_eV": 0.19, "band_gap_with_spin_orbit_eV": 2.5, "band_gap_in_HSE06_eV": 2.08, "quasiparticle_weight_at_valence_top": 0.75, "quasiparticle_weight_at_conduction_bottom": 0.77}, "ground_state": {"method": "r²SCAN+U", "program": "our DFT code", "energy_above_hull_meV_per_atom": 0, "band_gap_eV": 1.26, "magnetic_order": "antiferromagnetic"}, "notes_on_the_results": {"notes": ["Other k-points, in another valley or along a flat band, lie so near an edge in energy that whether the gap is direct is too close to tell.", "By their charge within the atoms' spheres, the states at the top are 77% Ti d, and those at the bottom 65% Ti d. In these runs HSE06's own gap is 2.08 eV. The electrons' permittivity ε∞, in the RPA on HSE06's orbitals, is 4.1 on the finest mesh. The quasiparticles' weights Z are 0.75 at the top and 0.77 at the bottom.", "Convergence: meshes of 8 and 12 k-points, with the screening and the empty bands cut off at 100 eV, put the two edge states 2.40 eV apart. Extrapolating the mesh changes that by −0.01 eV, and extrapolating the basis by +0.12 eV. These steps are numerical, and only their sum is G₀W₀'s gap. The basis's effect was found by G₀W₀ from r²SCAN+U on a coarse mesh, in the chemical cell with parallel spins, with cutoffs of up to 360 eV, and carried to these states by a fit on their orbitals. The gap's numerical error is about ±0.19 eV, mostly from the basis.", "With spin–orbit coupling and the spins along c, the gap is 2.50 eV. The shifts are those of like states in PBEsol+U, at the edges' k-points and others near them in energy. They are found in a fixed potential, so any reordering of the d orbitals is left out. Self-consistent r²SCAN+U was tried first, but didn't finish, or didn't reach this state or find its like levels.", "The remaining notes are on the crystal's structure and ground state.", "Only estimates put some other structures of this formula higher, so one may still be lower. They rest on stored DFT results in our DFT code's r²SCAN+U+rVV10, shifted by a fit to the scale of our DFT code's r²SCAN+U. Only the shift depends on structures that a learned potential relaxed.", "The lowest calculated mixture of competing phases rests on the fitted energy of Ti, with which that metal's compounds are usually off by 0.1 eV for each of its atoms, and seldom by over 0.3. Alloys and other metal-rich compounds of Ti are left out in r²SCAN+U, and one of them might lower the mixture."]}, "run_times": {"this_property": ["Our DFT code, r²SCAN+U single point with band energies (28 atoms, 120 k-points, bands at 5 k-points, spin-polarised): 17 s on 16 vCPUs (AMD EPYC)."]}}